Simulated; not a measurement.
{"formula": "Sc8P3Te3Se", "space_group": "R-3m", "property": "relaxed structure and formation energy", "method": {"name": "r²SCAN", "program": "dft", "known_error": "On compounds other than oxides and halides in our tests, it missed measured formation enthalpies by 0.06 eV per atom and volumes by 1.6% on average. Its competing phases and elements may have used any of our builds. Put on one zero, their energies agreed within 0.13 meV per atom in nine of ten, but about one magnetic run in fifty ended in another state."}, "notes": ["A learned potential took the relaxation's first steps, and DFT finished it. No distortion of lower symmetry was looked for, except any that an order of spins or orbitals brings, so the crystal may be unstable against one.", "The values with spin–orbit coupling rest on a further run, with no atom moved. All the others leave it out.", "The hull is built from a list of measured and predicted phases of these elements, in the same method. Most of those were relaxed by a learned potential and then loosely by DFT, which in a few left the potential's cell as it was.", "In our tests the cohesive energies of 22 transition metals missed by 0.4 eV per atom on average, and a compound carries its elements' errors in proportion.", "The states at the Fermi level are averaged over about 0.1 eV.", "A label such as Sc1 counts that element's sites, in the structure's order.", "Our list of phases has no other structure of this formula, so none was compared."], "values": {"formation_energy_eV_per_atom": -1.464, "energy_above_hull_meV_per_atom": 78, "cohesive_energy_eV_per_atom": 4.91, "band_gap_eV": 0.0, "states_at_fermi_level_per_eV_per_atom": 0.46, "unenhanced_sommerfeld_coefficient_mJ_per_K2_per_mol_of_atoms": 1.09, "density_g_per_cm3": 4.47, "volume_Å3_per_atom": 22.66, "magnetic_order": "none", "formation_energy_with_spin_orbit_eV_per_atom": -1.461, "band_gap_with_spin_orbit_eV": 0.0, "states_at_fermi_level_with_spin_orbit_per_eV_per_atom": 0.46, "dimensions_of_bonding": 3, "is_polar": false, "nearest_neighbours_Å": {"Sc–P": 2.6, "Sc–Se": 2.74, "Sc–Te": 2.95}, "neighbours": {"Sc1": "3 P at 2.60 Å, 3 Te at 2.97 Å and 3 Sc at 3.47 Å [ScP₃Te₃ octahedron, angles 81 to 96°]", "Sc2": "2 P at 2.60 Å, 1 Se at 2.74 Å, 2 Te at 2.95 Å and 5 Sc (1 at 3.47, 2 at 3.67 and 2 at 3.69 Å) [ScP₂SeTe₂ square pyramid]", "P": "6 Sc at 2.60 Å", "Te": "6 Sc (4 at 2.95 and 2 at 2.97 Å)", "Se": "6 Sc at 2.74 Å"}, "lowest_mixture_of_other_formulas": [{"formula": "Sc2PTe", "space_group": "P6_3/mmc", "share_of_atoms": 0.533, "formation_energy_eV_per_atom": -1.615, "structure_is_by_analogy": true}, {"formula": "Sc2PSe", "space_group": "P6_3/mmc", "share_of_atoms": 0.267, "formation_energy_eV_per_atom": -1.861, "structure_is_by_analogy": true}, {"formula": "Sc2Te", "space_group": "Pnma", "share_of_atoms": 0.2, "formation_energy_eV_per_atom": -0.924, "structure_is_from": "the Materials Project"}], "energy_above_that_mixture_meV_per_atom": 78}, "structure": {"cell": {"a": 7.731, "c": 19.702}, "sites": [["Sc", "6c", 0, 0, 0.2341], ["Sc", "18h", 0.1582, 0.8418, 0.0945], ["P", "9d", 0.5, 0, 0.5], ["Te", "9e", 0.5, 0, 0], ["Se", "3b", 0, 0, 0.5]], "relaxed_in": "r²SCAN", "before_relaxation": {"source": "a calculated one from the Alexandria database", "space_group": "R-3m", "cell": {"a": 7.729, "c": 19.747}, "sites": [["Sc", "6c", 0, 0, 0.2339], ["Sc", "18h", 0.1584, 0.8416, 0.0947], ["P", "9d", 0.5, 0, 0.5], ["Te", "9e", 0.5, 0, 0], ["Se", "3b", 0, 0, 0.5]]}}, "notes_on_the_results": {"notes": ["Through its 3 P and 3 Te, Sc1 shares edges with 12 Sc, and corners with 6 Sc (Sc–P/Te–Sc 180°). Through its 2 P, 2 Te and 1 Se, Sc2 shares edges with 8 Sc, and corners with 9 Sc (Sc–P/Te/Se–Sc 90 to 180°).", "The formation energy is relative to hcp Sc (ferromagnetic in r²SCAN, unlike the real metal; the moments lower that metal by about 40 meV per Sc atom), black P (measured enthalpies usually start from red P or else from white P, which lies higher), trigonal Te and trigonal Se.", "No lower state came from starting with parallel spins."]}, "run_times": {"relaxation_and_ground_state": ["The learned potential PET-MAD, first guess at the structure, which DFT may not use (15 atoms): 17 s on 4 vCPUs (AMD EPYC).", "r²SCAN single point, 4 runs (15 atoms): from 23 s (100 k-points, light settings) to 49 s (100 k-points, spin-polarised, light settings) on 4 vCPUs (Intel Xeon), summing to 2.5 min.", "r²SCAN single point (15 atoms, 320 k-points): 7 s on 16 vCPUs (AMD EPYC).", "r²SCAN relaxation (15 atoms, 5×5×5 k-mesh, 6 steps): 20 s on 16 vCPUs (Intel Xeon).", "r²SCAN single point with band energies (15 atoms, 5×5×5 k-mesh, bands at 90 k-points): 13 s on 16 vCPUs (AMD EPYC).", "r²SCAN single point with density of states (15 atoms, 4×4×4 k-mesh, 8×8×8 k-mesh for the density of states): 8 s on 16 vCPUs (AMD EPYC).", "r²SCAN+SOC single point with density of states (15 atoms, 4×4×4 k-mesh, 8×8×8 k-mesh for the density of states): 29 s on 16 vCPUs (AMD EPYC).", "Together these used 32 vCPU-minutes."]}}